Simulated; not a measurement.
{"formula": "Ba6N3H2Cl", "space_group": "P-3m1", "property": "effective masses", "method": {"name": "r²SCAN+rVV10 without spin–orbit coupling or phonons, as the bare bands' conductivity masses, averaged over each edge's carriers at 300 K", "program": "The DFT code and BoltzTraP2 26.3.1", "known_error": "In our tests against HSE06 with spin–orbit coupling, r²SCAN's mean masses were 8% off for the electrons of 12 semiconductors and 13% off for the holes of nine, which were mostly too light."}, "notes": ["A carrier's mass is the harmonic mean over directions.", "The distance to the next band is the least at one k-point, among the states within 0.1 eV of the edge.", "The remaining notes are on the crystal's structure and ground state.", "The gap in r²SCAN+rVV10 is typically 20 to 30% too narrow, by our tests."], "values": {"electron_mass_mₑ": 0.8, "electron_masses_by_direction_mₑ": {"in the ab plane": 0.72, "along c": 1.0}, "electron_density_of_states_mass_mₑ": 1.7, "effective_density_of_conduction_states_at_300_K_per_cm3": 5.5e+19, "conduction_bottom_at": "M", "distance_to_the_next_conduction_band_eV": 0.05, "hole_mass_mₑ": 2.4, "hole_masses_by_direction_mₑ": {"in the ab plane": 2.1, "along c": 3.2}, "hole_density_of_states_mass_mₑ": 5.8, "effective_density_of_valence_states_at_300_K_per_cm3": 3.5e+20, "valence_top_at": "M", "distance_to_the_next_valence_band_eV": 0.01}, "structure": {"cell": {"a": 4.016, "c": 21.277}, "sites": [["Ba", "2c", 0, 0, 0.2496], ["Ba", "2d", "1/3", "2/3", 0.0701], ["Ba", "2d", "1/3", "2/3", 0.6103], ["N", "1a", 0, 0, 0], ["N", "2d", "1/3", "2/3", 0.3202], ["H", "2d", "1/3", "2/3", 0.8401], ["Cl", "1b", 0, 0, 0.5]], "relaxed_in": "r²SCAN+rVV10", "starting_structure": "a calculated one, made by putting other elements into a structure from the Materials Project or the Crystallography Open Database and relaxing it with the learned potential PET-OMat"}, "ground_state": {"method": "r²SCAN+rVV10", "program": "dft", "energy_above_hull_meV_per_atom": 14, "magnetic_order": "none"}, "run_times": {"this_property": ["r²SCAN+rVV10 single point with band energies, 2 runs (12 atoms, 36 k-points): 7 s (bands at 7 k-points) and 13 s (bands at 28 k-points) on 4 vCPUs (Intel Xeon).", "r²SCAN+rVV10 single point with band energies, 4 runs (12 atoms, 36 k-points): from 6 s (bands at 113 k-points) to 16 s (bands at 320 k-points) on 16 vCPUs (AMD EPYC), summing to 50 s.", "BoltzTraP2, band interpolation and Boltzmann transport (12 atoms, 12 bands, 356 irreducible k-points): 20 s on 4 vCPUs (Intel Xeon).", "Together these used 16 vCPU-minutes."]}}